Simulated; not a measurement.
{"kind": "a ferroelectric domain wall's energy and its barrier to moving", "material": "Hf₀.₅Zr₀.₅O₂ (ordered, in planes that alternate along a)", "phase": "the polar orthorhombic phase (Pca2₁), with its long axis a, its polar and spacer layers of oxygen stacked along b, and its polar axis c. Its non-polar parent is taken as the cubic fluorite", "condition": "on its own relaxed lattice", "wall": "180° wall on (010), with the tetragonal pattern reversed and the polar layers shifted by half a cell", "domains": "B is A under the operation (−a,−b,−c) about a cation's site of the cubic fluorite. The tetragonal pattern is the oxygen columns' alternating shift along a.", "route": "As the wall moves, each oxygen stays within its own tetrahedron of cations.", "method": "Plane-wave PAW DFT at 0 K, with no applied field and no zero-point energy, in our DFT code, whose builds are named with the runs below. The main method is r²SCAN+rVV10, on whose forces the structures were relaxed. The periodic cell has 132 sites and two walls, and is 55 Å long. Its first two vectors are the single domain's, and its third was free. The two domains were joined at a plane and relaxed. After a first, narrower search, the learned potential PET-MAD relaxed 180 shaken or shifted copies of one wall, in 2 rounds that each began from the lowest form so far. DFT relaxed 5 forms, that of the first search included, each with the second wall made an image of the first, and the wall's energy is half of the cell's excess. A form was barred if it changed the middle of a domain, moved the wall, left over 11.5 Å with no polar row, had a monoclinic layer or reversed the polarisation more than once. The step is a climbing elastic band of 18 images, on which one wall moves by 5.04 Å to its next like place, everywhere at once. PET-MAD relaxed 12 starting paths, and DFT 2 of them, with steps that the potential proposed. For those starts and steps, a rough term for long-range electric fields was added to the potential. r²SCAN and PBEsol each relaxed the main method's form again, on its own relaxed crystal's lattice, and its band too if that form lasted. The values in LDA and HSE06 are single points on the main method's structures, stretched to each one's own lattice, which tend to agree better than separate relaxations would. Our DFT code's energies are on a 4×4×1 k-mesh through Γ, where the relaxations had it shifted, at a cutoff of 540 eV (510 in HSE06). Its search for lower electronic states was on for each of those points, which were closed shells, without spin. A real wall moves far more easily, by small nuclei and with the help of heat.", "numerical_checks": "In a few early wurtzites and PbTiO₃, VASP's wall energies and barriers on the same structures lay within 3% of these. In 19 walls a search three times as wide changed no energy by over 0.1%, and lowered no barrier by over 3.4 mJ/m² (7%). In short cells of 17 wurtzites and PbTiO₃ the RPA's wall energies lay 3 to 14% over r²SCAN's, and its barriers within 9%. In AgI, CuI and CuBr its energies were 25 to 290% higher, and its barriers up to 41%. In nine fluorites its energies lay within 3%, but for the Pbca wall's, which were about 10 mJ/m² (35 to 71%) lower, and its barriers were up to 54% higher. In longer cells GaN's values moved by under 1%, and the energy and barrier of PbTiO₃'s 90° wall by 1.5 and 11%.", "series": ["Domain walls in Hf₀.₅Zr₀.₅O₂ (ordered, in planes that alternate along a), on its own relaxed lattice, changing the wall", "The 180° wall on (010), with the tetragonal pattern reversed and the polar layers shifted by half a cell, moving so that each oxygen stays within its own tetrahedron of cations, in crystals of the fluorite family on their own lattices, changing the crystal"], "lab_check": "No measured wall energy, barrier or binding energy was found for HfO₂ or ZrO₂, so these values are unchecked. Of the first twelve 180° walls calculated in Hf₀.₅Zr₀.₅O₂, the main method's lowest is the one that is locally Pbca, which is the one that has been imaged (PMC8814215). That is a weak test, since earlier calculations agree. A preprint's line scans find more La at two of HfO₂'s walls than in the domains (arXiv:2603.15041), and our mark, set beforehand, was that La paired with a vacancy binds by over 0.05 eV at more than half of the walls. It does so at four of the six that were calculated, one of them by only 0.07 eV, and the other two give no binding, since the vacancy hops. That too is weak, as it tests only a sign, and our rule for telling a hop was settled after those runs.", "doubts": ["A step of this wall has several routes, often within about a tenth of each other, which the methods rank differently. All follow the main method's here, so another's own barrier can be lower, the LDA's perhaps by a third.", "Some of these results are doubtful; see the notes after them."], "barrier_to_one_step_mJ_per_m2": {"r²SCAN+rVV10": 428.6, "LDA": 438.1}, "frame": "The wall lies in the xy plane, with the domain A above it and B below, and a step moves it upwards, so that B grows. From the non-polar parent, A's cations are shifted against its anions towards +x, and B's towards −x, and at a 90° wall both towards +z as well. A row is a line of atoms along x.", "in_r²SCAN+rVV10": {"single_domain": {"lattice_Å": {"a": 5.251, "b": 5.039, "c": 5.063}, "change_of_polarisation_as_the_wall_passes_by_Berry_phases_µC_per_cm2": 108.0}, "expansion_across_the_wall_pm": 4, "offset_of_A's_cation_lattice_from_B's_along_x_and_y_pm": [-14, 6], "form": "The wall has split in two. The polarisation reverses across one spacer layer, as in the antipolar phase (Pbca), and the extra layer lies within one domain, between polar layers of the same sign.", "rows_across_the_wall": {"columns": "element, height above the wall (Å), shift along x (Å) from the middle of its four cations in the cubic parent", "rows": ["O -8.9 0.577", "O -8.9 0.578", "O -6.3 0.003", "O -6.3 0.002", "O -3.8 0.603", "O -3.8 0.613", "O -1.3 0.014", "O -1.3 -0.018", "O 1.2 -0.578", "O 1.2 -0.536", "O 3.7 0.001", "O 3.7 -0.073", "O 6.3 -0.191", "O 6.3 -0.018", "O 8.8 -0.462", "O 8.8 -0.506"]}, "bonds_and_charges": {"about": "An ion's neighbours are the counter-ions within 1.27 times the mean of its three shortest bonds.", "in_a_domain": {"Zr": {"ions_by_number_of_neighbours": {"7": 2}, "shortest_mean_longest_bond_Å": [2.036, 2.159, 2.251], "least_and_most_Bader_charge": [2.69, 2.69]}, "Hf": {"ions_by_number_of_neighbours": {"7": 2}, "shortest_mean_longest_bond_Å": [2.029, 2.144, 2.231], "least_and_most_Bader_charge": [2.73, 2.73]}, "O": {"least_and_most_Bader_charge": [-1.36, -1.34]}}, "within_2.9_Å_of_the_wall": {"Zr": {"ions_by_number_of_neighbours": {"7": 3}, "shortest_mean_longest_bond_Å": [2.025, 2.16, 2.309], "least_and_most_Bader_charge": [2.69, 2.69]}, "Hf": {"ions_by_number_of_neighbours": {"7": 3}, "shortest_mean_longest_bond_Å": [2.015, 2.146, 2.296], "least_and_most_Bader_charge": [2.73, 2.73]}, "O": {"least_and_most_Bader_charge": [-1.37, -1.34]}}, "the_same_at_the_top_of_the_step": {"Hf": {"ions_by_number_of_neighbours": {"7": 2}, "shortest_mean_longest_bond_Å": [2.053, 2.146, 2.293], "least_and_most_Bader_charge": [2.73, 2.75]}, "Zr": {"ions_by_number_of_neighbours": {"7": 2}, "shortest_mean_longest_bond_Å": [2.013, 2.203, 2.519], "least_and_most_Bader_charge": [2.7, 2.72]}, "O": {"least_and_most_Bader_charge": [-1.38, -1.32]}}}, "step": {"wall's_area_in_the_cell_Å2": 26.6, "images'_energies_meV": [0, 66, 182, 194, 303, 234, 401, 711, 609, 578, 562, 625, 560, 448, 313, 194, 173, 168, 56, -1], "share_of_the_step's_dipole_by_formal_charges": [0.0, -0.01, -0.06, -0.1, 0.0, 0.08, 0.11, 0.36, 0.5, 0.59, 0.66, 0.74, 0.8, 0.83, 0.9, 0.9, 0.91, 0.95, 0.99, 1.0], "furthest_move": "O, by 1.76 Å", "order": "The cell's 2 moving rows go partly out of step."}}, "in_r²SCAN": {"lattice_Å": {"a": 5.266, "b": 5.051, "c": 5.078}, "change_of_polarisation_as_the_wall_passes_by_Berry_phases_µC_per_cm2": 103.9}, "in_PBEsol": {"lattice_Å": {"a": 5.242, "b": 5.034, "c": 5.056}, "change_of_polarisation_as_the_wall_passes_by_Berry_phases_µC_per_cm2": 109.0}, "band_edges": {"about": "On the k-mesh, with the potentials lined up in the middles of the domains.", "r²SCAN+rVV10": {"gap_of_a_single_domain_eV": 4.613, "gap_of_the_cell_with_walls_eV": 4.303, "shifts_of_its_valence_and_conduction_edges_eV": [0.16, -0.15]}, "HSE06": {"gap_of_a_single_domain_eV": 5.741, "gap_of_the_cell_with_walls_eV": 5.408, "shifts_of_its_valence_and_conduction_edges_eV": [0.17, -0.16]}}, "structure_in_r²SCAN+rVV10": {"about": "The atoms within 5.5 Å of the plane where the domains were joined, in Å.", "cell": [[5.063, 0.0, 0.0], [0.0, 5.251, 0.0], [-0.011, 0.116, 55.516]], "atoms": ["Hf -0.012 -0.284 -5.230", "Zr 2.513 2.683 -5.221", "O 1.855 1.840 -3.482", "O 4.362 0.555 -3.507", "O 1.841 4.468 -4.248", "O 4.396 3.190 -4.273", "Zr -0.038 2.337 -2.533", "Hf 2.496 0.062 -2.524", "O 1.224 1.137 -1.154", "O 3.757 1.242 -1.147", "O 1.194 3.897 -1.581", "O 3.723 3.776 -1.585", "Hf -0.073 -0.278 -0.208", "Zr 2.459 2.681 -0.202", "O 0.587 0.583 1.491", "O 3.096 1.809 1.511", "O 0.606 3.219 0.779", "O 3.162 4.436 0.810", "Zr -0.153 2.394 2.476", "Hf 2.384 0.026 2.486", "O 1.162 1.402 3.792", "O 3.692 1.000 3.811", "O 1.088 4.014 3.558", "O 3.616 3.665 3.561", "Hf -0.050 -0.134 4.920", "Zr 2.458 2.560 4.939"]}, "notes_on_the_results": {"doubts": ["In r²SCAN: The band didn't converge, so no barrier that rests on it is given.", "In PBEsol: The band didn't converge, so no barrier that rests on it is given."]}, "run_times": ["r²SCAN+rVV10 relaxation of the unit cell in our DFT code, with starts or steps proposed by the learned potential PET-MAD, and its Berry phases (12 atoms): 67 s on 8 vCPUs (AMD EPYC).", "r²SCAN+rVV10 relaxations and elastic bands of a clean wall in our DFT code, with starts or steps proposed by the learned potential PET-MAD and a rough term for long-range fields (132 atoms): 9,585 s on 16 vCPUs (Intel Xeon).", "search for a wall's forms by the learned potential PET-MAD, with a rough term for long-range fields, 2 runs (132 atoms): 412 to 828 s each on 16 vCPUs (AMD EPYC, Intel Xeon).", "r²SCAN+rVV10 relaxation of a clean wall in our DFT code, with starts or steps proposed by the learned potential PET-MAD, 6 runs (132 atoms): 192 to 591 s each on 16 vCPUs (AMD EPYC, Intel Xeon).", "search for a wall's paths by the learned potential PET-MAD, with a rough term for long-range fields (132 atoms): 1,605 s on 16 vCPUs (AMD EPYC).", "r²SCAN+rVV10 elastic band of a clean wall in our DFT code, with starts or steps proposed by the learned potential PET-MAD and a rough term for long-range fields, 6 runs (132 atoms): 2,724 to 9,903 s each on 16 vCPUs (AMD EPYC, AMD EPYC 9755, Intel Xeon, Intel Xeon 6975P-C, Intel Xeon Platinum 8488C).", "r²SCAN+rVV10 single points in our DFT code, with a search for lower electronic states (132 atoms): 1,544 s on 16 vCPUs (AMD EPYC 9755).", "LDA relaxation of the unit cell in our DFT code, with starts or steps proposed by the learned potential PET-MAD, and its Berry phases (12 atoms): 161 s on 8 vCPUs (Intel Xeon).", "LDA single points in our DFT code, with a search for lower electronic states (132 atoms): 396 s on 16 vCPUs (AMD EPYC 9755).", "HSE06 relaxation of the unit cell in our DFT code, with starts or steps proposed by the learned potential PET-MAD (12 atoms): 289 s on 8 vCPUs (Intel Xeon).", "HSE06 single points in our DFT code, with a search for lower electronic states (132 atoms): 144 s on one H100.", "r²SCAN relaxation of the unit cell in our DFT code, with starts or steps proposed by the learned potential PET-MAD, and its Berry phases (12 atoms): 382 s on 8 vCPUs (Intel Xeon).", "r²SCAN relaxations and elastic bands of a clean wall in our DFT code, with starts or steps proposed by the learned potential PET-MAD and a rough term for long-range fields (132 atoms): 9,180 s on 16 vCPUs (AMD EPYC).", "r²SCAN relaxation of a clean wall in our DFT code, with starts or steps proposed by the learned potential PET-MAD, 2 runs (132 atoms): 499 to 523 s each on 16 vCPUs (AMD EPYC 9755).", "r²SCAN elastic band of a clean wall in our DFT code, with starts or steps proposed by the learned potential PET-MAD and a rough term for long-range fields, 2 runs (132 atoms): 1,935 to 7,228 s each on 16 vCPUs (AMD EPYC, AMD EPYC 9755).", "r²SCAN single points in our DFT code, with a search for lower electronic states (132 atoms): 1,460 s on 16 vCPUs (AMD EPYC 9755).", "PBEsol relaxation of the unit cell in our DFT code, with starts or steps proposed by the learned potential PET-MAD, and its Berry phases (12 atoms): 91 s on 8 vCPUs (AMD EPYC).", "PBEsol relaxations and elastic bands of a clean wall in our DFT code, with starts or steps proposed by the learned potential PET-MAD and a rough term for long-range fields (132 atoms): 12,869 s on 16 vCPUs (AMD EPYC).", "PBEsol relaxation of a clean wall in our DFT code, with starts or steps proposed by the learned potential PET-MAD, 2 runs (132 atoms): 256 to 290 s each on 16 vCPUs (AMD EPYC 9755).", "PBEsol elastic band of a clean wall in our DFT code, with starts or steps proposed by the learned potential PET-MAD and a rough term for long-range fields, 2 runs (132 atoms): 1,836 to 4,670 s each on 16 vCPUs (AMD EPYC, AMD EPYC 9755).", "PBEsol single points in our DFT code, with a search for lower electronic states (132 atoms): 178 s on 16 vCPUs (AMD EPYC)."]}